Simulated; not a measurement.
{"formula": "BiScRuO6", "space_group": "P-31c", "property": "orbital make-up of the electronic states", "method": {"name": "r²SCAN, with Löwdin's projections of the states", "program": "our DFT code", "known_error": "In our tests on 61 crystals, our DFT code and VASP agreed within 0.05 eV on a centre and 1 point on a share nine times in ten, but another choice of orbitals often changes a share by 10 to 60% of itself, and typically moves a centre by 0.1 eV, or by 0.3 for an early metal's d and 0.7 for a metal's p."}, "notes": ["Our DFT code projects the states on free atoms' orbitals, made orthogonal by Löwdin's method, and our own script averages over energy, so counts and shares are approximate.", "A shell's centre is the mean energy of the middle 80% of its filled states, over all its element's atoms, and its marks are the means around their 10% and 90% points. Its count includes its share of the bonds, so a formally empty shell has one too.", "What a shell has below the lowest energy that is counted, as in the 2s bands of N, O and F, is left out, so its count can be short.", "Energies are from the Fermi level, and states are counted down to −12 eV, or −17 for Bi 6s. A shell may have gaps between its marks, so its centre is a mean and needn't be a level. Weight in a distant band can pull a mark far out, and the centre too.", "Densities of states are of both spins, and are converged to about 5%, except beside narrow peaks and in dips. Those at the Fermi level are averaged over about 0.1 eV, so beside a steep edge they take in its tail.", "The rest of the states lies in shells that aren't named, such as most elements' outer s, or in no orbital, as between the atoms. Most metals' empty p shells aren't projected on, so their neighbours' counts and shares take in part of that weight.", "The d shell of Sc is wide enough to take in part of the neighbours' states, so its weight in the filled states and at the Fermi level can be too high.", "These states are calculated without spin–orbit coupling, which would split Bi 6p.", "The remaining notes are on the crystal's structure and ground state.", "Without a U, r²SCAN can turn an insulating oxide or halide with moments into a metal.", "The magnetic orders were compared without spin–orbit coupling, which is strong on Ru, and can change which is lowest.", "r²SCAN can give a metal moments that are too large, or that the real one lacks, and can choose the wrong order."], "structure": {"cell": {"a": 5.252, "c": 9.449}, "sites": [["Bi", "2b", 0, 0, 0], ["Sc", "2c", "1/3", "2/3", 0.25], ["Ru", "2d", "2/3", "1/3", 0.25], ["O", "12i", 0.0206, 0.3683, 0.635]], "relaxed_in": "r²SCAN", "starting_structure": "a calculated one from the Alexandria database"}, "values": {"filled_shells": {"Bi 6s": {"electrons_per_atom": 1.6, "centre_eV": -8.69, "lower_mark_eV": -10.2, "upper_mark_eV": -1.0}, "Bi 6p": {"electrons_per_atom": 1.1, "centre_eV": -4.77, "lower_mark_eV": -6.4, "upper_mark_eV": -2.2}, "Sc 3d": {"electrons_per_atom": 1.2, "centre_eV": -3.57, "lower_mark_eV": -5.8, "upper_mark_eV": -1.5}, "Ru 4d": {"electrons_per_atom": 5.5, "centre_eV": -4.54, "lower_mark_eV": -6.4, "upper_mark_eV": -0.6}, "O 2p": {"electrons_per_atom": 4.9, "centre_eV": -3.2, "lower_mark_eV": -5.9, "upper_mark_eV": -1.2}}, "states_at_the_fermi_level_per_eV_per_atom": 0.12, "mean_states_per_eV_per_atom_in_ranges_from_the_fermi_level": {"−1.5 to 0 eV": 0.41, "−0.3 to 0 eV": 0.28, "0 to 0.3 eV": 0.15, "0 to 1.5 eV": 0.27}, "shares_at_the_fermi_level_percent": {"O 2p": 61, "Ru 4d": 24, "Bi 6s": 9, "Sc 3d": 2, "Bi 6p": 1, "the rest": 4}, "states_at_the_fermi_level_per_eV_per_atom_of_its_element": {"Bi 6s": 0.096, "Bi 6p": 0.007, "Sc 3d": 0.017, "Ru 4d": 0.27, "O 2p": 0.11}}, "ground_state": {"method": "r²SCAN", "program": "our DFT code", "energy_above_hull_meV_per_atom": 46, "magnetic_order": "ferromagnetic"}, "notes_on_the_results": {"notes": ["Within 1.5 eV of the Fermi level the density of states, per eV and atom and averaged over about 0.1 eV, is highest (0.72) at the lower end of that range. Within 1.5 eV of the Fermi level it is lowest (0.11) at +0.05 eV."]}, "run_times": {"this_property": ["Our DFT code, r²SCAN single point with density of states (18 atoms, 256 k-points, 1,575-point k-mesh for the density of states, spin-polarised): 47 s on 16 vCPUs (AMD EPYC)."]}}